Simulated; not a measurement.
{"formula": "CdSnAs2", "space_group": "I-42d", "property": "point defect", "of": {"defect": "interstitial H"}, "method": {"name": "HSE06 supercell at one k-point, with the atoms relaxed from where r²SCAN+rVV10 left them after a search in PBEsol, and corrected for its size, with r²SCAN+rVV10's changes of energy in a larger supercell of 96 atoms", "program": "VASP 6.6.1, with our DFT code for the band gap and the permittivities, and pydefect 0.10.1 for the correction", "known_error": "Hydrogen's levels were 0.09 eV from measured ones on average in eight semiconductors; those tests had no larger supercell, no relaxation in the hybrid and no host whose gap r²SCAN closes."}, "notes": ["A shallow level's depth isn't the hybrid's own, since the model takes its mass and permittivity from the study in r²SCAN.", "The values leave out spin–orbit coupling."], "caution": "Some of these results are doubtful; see the notes after them.", "values": {"host_band_gap_eV": 0.28, "stable_charges": [1, 0], "transition_levels": [{"charges": "+1/0", "above_valence_band_eV": 0.28, "below_conduction_band_eV": 0.0, "kind": "shallow donor"}]}, "structure": {"cell": {"a": 6.116, "c": 11.964}, "sites": [["Cd", "4a", 0, 0, 0], ["Sn", "4b", 0, 0, 0.5], ["As", "8d", 0.2541, 0.25, 0.125]], "relaxed_in": "r²SCAN+rVV10", "starting_structure": "a calculated one from the Materials Project"}, "ground_state": {"method": "r²SCAN+rVV10", "program": "our DFT code", "energy_above_hull_meV_per_atom": 0, "magnetic_order": "none"}, "notes_on_the_results": {"notes": ["Charges from +1 to −1 were calculated, in a supercell of 48 atoms whose images lie 11.4 Å apart. There, at one mean-value k-point, away from Γ, VASP relaxed 14 defect structures with PBEsol, and then, with r²SCAN+rVV10, the best at each charge that the defect held. A relaxation stops, often at its first step in the second functional, once it is predicted to gain under 4 meV more in the first or 8 meV in the second, and that gain is counted. One that runs out of steps may have up to 50 meV left. The size correction (after Kumagai and Oba) uses a static permittivity of 15.5 to 17.0 by axis, from our DFT code's perturbation theory with r²SCAN. That functional gives this crystal next to no gap, so the permittivity is a rough one, from a coarse k-mesh that avoids the points of high symmetry.", "VASP then relaxed the perfect cell and four of the defect's structures in HSE06, on the same lattice but without dispersion forces. The perfect cell's atoms moved by up to 0.01 Å, which gained 0.01 eV, and the defect's structures were given the same moves beforehand. The valence-band top is the perfect cell's highest level, moved by r²SCAN's step from its k-point to the true top. The gap of 0.28 eV is HSE06's by our DFT code on r²SCAN's structure, plus the 0.01 eV by which relaxing widened it at the cell's k-point.", "With r²SCAN+rVV10, VASP also relaxed the states that are stable or nearly so in a larger supercell, of 96 atoms whose images lie 14.3 Å apart, and corrected them likewise. That changed their energies by +0.02 eV at +1. HSE06 wasn't run in that cell, and its energies at those charges are given the same changes.", "As the Fermi level rises through the gap, the defect's charge goes from +1 to 0. (+1/0) is shallow: no deeper state of its electron was found, and a hydrogen-like model with a calculated band mass of 0.051 free-electron masses binds it by under 0.01 eV. No negative state was found to be stable in the gap.", "Counting from the valence-band top, the study from r²SCAN+rVV10's energies, in HSE06's gap of 0.27 eV on r²SCAN's structure, has (+1/0) shallow, under 0.01 eV from the conduction-band bottom by a hydrogen-like model.", "At a charge of +1, it has 1 As at 1.54 Å.", "The defect's own relaxation in HSE06 gained 0.02 eV at +1, 0.02 eV at 0 and 0.01 eV at −1.", "From H₂ gas at 1000 K and 1 bar, whatever else that would form, H⁺ costs 0.93 eV with the Fermi level at the valence-band top.", "Only its likeliest places were calculated, so a lower one may have been missed. With so narrow a gap in r²SCAN the bands are far from parabolic, so the band mass is rough, and so is a shallow level's depth. Only the nearest neighbours are listed, so longer bonds may be left out.", "In r²SCAN+rVV10 the crystal's bands meet or nearly do, so its step to the valence-band top is rough.", "The remaining notes are on the crystal's structure and ground state.", "The ground state's bands, in r²SCAN+rVV10, touch or overlap only slightly, and that functional can close a real gap."]}, "run_times": {"this_property": ["Our DFT code, r²SCAN single point, 2 runs (8 atoms): 5 s (75 k-points) and 12 s (432 k-points) on 4 vCPUs (AMD EPYC).", "Our DFT code, r²SCAN single point with band energies, 2 runs (8 atoms, 200 k-points): 11 s (bands at 112 k-points) and 23 s (bands at 301 k-points) on 16 vCPUs (Intel Xeon).", "Our DFT code, r²SCAN single point with band energies, 3 runs (8 atoms): from 7 s (75 k-points, bands at 4 k-points) to 15 s (200 k-points, bands at 15 k-points) on 4 vCPUs (AMD EPYC), summing to 31 s.", "Our DFT code, HSE06 single point (8 atoms, 75 k-points): 20 s on 16 vCPUs (AMD EPYC).", "Our DFT code, HSE06 single point with band energies, 3 runs (8 atoms, 75 k-points, bands at 3 k-points): 41 to 86 s each on 16 vCPUs, summing to 3.5 min.", "Our DFT code, r²SCAN DFPT permittivity and Born charges with their ground state (8 atoms, 32 k-points): 4.8 min on 4 vCPUs (AMD EPYC).", "Our DFT code, r²SCAN DFPT Γ-point phonons with their ground state (8 atoms, 32 k-points): 13 min on 4 vCPUs (AMD EPYC).", "pydefect, finite-size charge corrections, 16 runs: 2 to 3 s each on 4 vCPUs, summing to 35 s.", "Its runs, timed or not, include those on the perfect crystal, and the semilocal search for the defect's structures."]}}